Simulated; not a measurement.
{"formula": "La2PdCu3Sn4", "space_group": "P-4m2", "property": "orbital make-up of the electronic states", "method": {"name": "r²SCAN, with Löwdin's projections of the states", "program": "our DFT code", "known_error": "In our tests on 61 crystals, our DFT code and VASP agreed within 0.05 eV on a centre and 1 point on a share nine times in ten, but another choice of orbitals often changes a share by 10 to 60% of itself, and typically moves a centre by 0.1 eV, or by 0.3 for an early metal's d and 0.7 for a metal's p."}, "notes": ["Our DFT code projects the states on free atoms' orbitals, made orthogonal by Löwdin's method, and our own script averages over energy, so counts and shares are approximate.", "A shell's centre is the mean energy of the middle 80% of its filled states, over all its element's atoms, and its marks are the means around their 10% and 90% points. Its count includes its share of the bonds, so a formally empty shell has one too.", "Energies are from the Fermi level, and states are counted down to −12 eV, or −17 for La 5d, Sn 5s and Sn 5p. A shell may have gaps between its marks, so its centre is a mean and needn't be a level. Weight in a distant band can pull a mark far out, and the centre too.", "Densities of states are of both spins, and are converged to about 5%, except beside narrow peaks and in dips. Those at the Fermi level are averaged over about 0.1 eV, so beside a steep edge they take in its tail.", "The rest of the states lies in shells that aren't named, such as most elements' outer s, or in no orbital, as between the atoms. Most metals' empty p shells aren't projected on, so their neighbours' counts and shares take in part of that weight.", "The d shell of La is wide enough to take in part of the neighbours' states, so its weight in the filled states and at the Fermi level can be too high.", "The f shell of La is empty in the free atom, so its count is mixed in from other states, and its weight in the filled states and at the Fermi level depends much on the projection.", "These states are calculated without spin–orbit coupling, which would split Sn 5p."], "structure": {"cell": {"a": 4.55, "c": 10.54}, "sites": [["La", "2g", 0, 0.5, 0.242], ["Pd", "1a", 0, 0, 0], ["Cu", "1b", 0.5, 0.5, 0], ["Cu", "2g", 0, 0.5, 0.6301], ["Sn", "1c", 0.5, 0.5, 0.5], ["Sn", "1d", 0, 0, 0.5], ["Sn", "2g", 0, 0.5, 0.8723]], "relaxed_in": "r²SCAN", "starting_structure": "a calculated one from the Alexandria database"}, "values": {"filled_shells": {"La 5d": {"electrons_per_atom": 2.2, "centre_eV": -2.23, "lower_mark_eV": -6.8, "upper_mark_eV": -0.3}, "La 4f": {"electrons_per_atom": 0.2, "centre_eV": -1.63, "lower_mark_eV": -4.6, "upper_mark_eV": -0.2}, "Pd 4d": {"electrons_per_atom": 9.3, "centre_eV": -3.24, "lower_mark_eV": -4.4, "upper_mark_eV": -1.7}, "Cu 3d": {"electrons_per_atom": 9.7, "centre_eV": -3.31, "lower_mark_eV": -4.0, "upper_mark_eV": -2.5}, "Sn 5s": {"electrons_per_atom": 1.4, "centre_eV": -7.58, "lower_mark_eV": -9.6, "upper_mark_eV": -2.5}, "Sn 5p": {"electrons_per_atom": 2.9, "centre_eV": -2.85, "lower_mark_eV": -5.8, "upper_mark_eV": -0.6}}, "states_at_the_fermi_level_per_eV_per_atom": 0.43, "mean_states_per_eV_per_atom_in_ranges_from_the_fermi_level": {"−1.5 to 0 eV": 0.54, "−0.3 to 0 eV": 0.44, "0 to 0.3 eV": 0.4, "0 to 1.5 eV": 0.34}, "shares_at_the_fermi_level_percent": {"Sn 5p": 37, "La 5d": 30, "Cu 3d": 8, "Pd 4d": 7, "Sn 5s": 6, "La 4f": 5, "the rest": 7}, "states_at_the_fermi_level_per_eV_per_atom_of_its_element": {"La 5d": 0.64, "La 4f": 0.1, "Pd 4d": 0.29, "Cu 3d": 0.11, "Sn 5s": 0.059, "Sn 5p": 0.39}}, "ground_state": {"method": "r²SCAN", "program": "our DFT code", "energy_above_hull_meV_per_atom": 13, "magnetic_order": "none"}, "notes_on_the_results": {"notes": ["Within 1.5 eV of the Fermi level the density of states, per eV and atom and averaged over about 0.1 eV, is highest (0.65) at the lower end of that range. Within 1.5 eV of the Fermi level it is lowest (0.24) at +0.75 eV."]}, "run_times": {"this_property": ["Our DFT code, r²SCAN single point with density of states (10 atoms, 256 k-points, 1,575-point k-mesh for the density of states): 46 s on 16 vCPUs (AMD EPYC)."]}}